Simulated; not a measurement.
{"formula": "Rb3MgCd2Br9", "space_group": "P-3m1", "property": "effective masses", "method": {"name": "r²SCAN+rVV10 without spin–orbit coupling or phonons, as the bare bands' conductivity masses, averaged over each edge's carriers at 300 K", "program": "The DFT code and BoltzTraP2 26.3.1", "known_error": "In our tests against HSE06 with spin–orbit coupling, r²SCAN's mean masses were 8% off for the electrons of 12 semiconductors and 13% off for the holes of nine, which were mostly too light."}, "notes": ["A carrier's mass is the harmonic mean over directions.", "The distance to the next band is the least at one k-point, among the states within 0.1 eV of the edge.", "Spin–orbit coupling splits a degenerate valence top, and can make the holes' density-of-states mass lighter.", "The remaining notes are on the crystal's structure and ground state.", "The gap of a halide in r²SCAN+rVV10 is typically 25 to 35% too narrow, by our tests."], "values": {"electron_mass_mₑ": 0.24, "electron_masses_by_direction_mₑ": {"in the ab plane": 0.24, "along c": 0.25}, "electron_density_of_states_mass_mₑ": 0.24, "effective_density_of_conduction_states_at_300_K_per_cm3": 2.9e+18, "conduction_bottom_at": "Γ", "distance_to_the_next_conduction_band_eV": 2.76, "hole_mass_mₑ": 1.7, "hole_masses_by_direction_mₑ": {"in the ab plane": 1.6, "along c": 1.7}, "hole_density_of_states_mass_mₑ": 6.3, "effective_density_of_valence_states_at_300_K_per_cm3": 4e+20, "valence_top_at": "A", "distance_to_the_next_valence_band_eV": 0.0}, "structure": {"cell": {"a": 7.644, "c": 9.365}, "sites": [["Rb", "1a", 0, 0, 0], ["Rb", "2d", "1/3", "2/3", 0.3314], ["Mg", "1b", 0, 0, 0.5], ["Cd", "2d", "1/3", "2/3", 0.8281], ["Br", "3e", 0.5, 0, 0], ["Br", "6i", 0.1635, 0.8365, 0.6627]], "relaxed_in": "r²SCAN+rVV10", "starting_structure": "a calculated one from the Alexandria database"}, "ground_state": {"method": "r²SCAN+rVV10", "program": "dft", "energy_above_hull_meV_per_atom": 43, "magnetic_order": "none"}, "notes_on_the_results": {"notes": ["Three bands meet at the valence top, to within 5 meV."]}, "run_times": {"this_property": ["r²SCAN+rVV10 single point with band energies, 6 runs (15 atoms, 18 k-points): from 10 s (bands at 24 k-points) to 28 s (bands at 320 k-points) on 16 vCPUs, summing to 98 s.", "BoltzTraP2, band interpolation and Boltzmann transport (15 atoms, 10 bands, 488 irreducible k-points): 11 s on 4 vCPUs (AMD EPYC).", "Together these used 27 vCPU-minutes."]}}